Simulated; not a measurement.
{"formula": "CsBaZnBr5", "space_group": "C2/c", "property": "refractive index and optical absorption", "method": {"name": "r²SCAN+rVV10 by independent particles, moved to HSE06's gap, without excitons, local fields, phonons or spin–orbit coupling", "program": "dft", "known_error": "In our tests on 54 crystals with direct gaps over 1.2 eV, it missed the refractive index measured below the gap by 3% on average, while Abbe numbers were about a quarter too high, and absorption near the edge was often only half the measured."}, "notes": ["The onsets rest on HSE06's gap, which is too narrow in such halides, and leave out excitons, which lower a real edge and so take back part of that error. In our tests on five, that gap lay from 1.5 eV under the measured edge of absorption to 0.3 above it.", "The remaining notes are on the crystal's structure and ground state.", "The gap of a halide in r²SCAN+rVV10 is typically 25 to 35% too narrow, by our tests."], "caution": "Some of these results are doubtful; see the notes after them.", "structure": {"cell": {"a": 9.867, "b": 13.564, "c": 10.561, "beta": 113.6}, "sites": [["Cs", "4e", 0, 0.3642, 0.25], ["Ba", "4a", 0, 0, 0], ["Zn", "4e", 0, 0.6874, 0.25], ["Br", "4e", 0, 0.1128, 0.25], ["Br", "8f", 0.1243, 0.2136, 0.6397], ["Br", "8f", 0.1673, 0.4146, 0.9371]], "relaxed_in": "r²SCAN+rVV10", "starting_structure": "a calculated one from the Alexandria database"}, "values": {"refractive_index_at_long_wavelengths": 1.7, "electronic_permittivity": 2.89, "refractive_index_at_589_nm": 1.73, "refractive_index_at_589_nm_by_polarisation": {"nearly perpendicular to the bc plane": 1.72, "at 3° from c": 1.73, "along b": 1.74}, "birefringence_at_long_wavelengths": 0.024, "birefringence_at_589_nm": 0.026, "abbe_number": 33, "onset_of_direct_absorption_at_1_per_μm_eV": 5.17, "onset_above_band_gap_eV": 0.06, "onset_of_direct_absorption_at_10_per_μm_eV": 5.8, "direct_absorption_at_589_nm_per_μm": 0, "efficiency_of_an_ideal_solar_cell_0.5_μm_thick_by_direct_absorption_percent": 0.0}, "ground_state": {"method": "r²SCAN+rVV10", "program": "dft", "energy_above_hull_meV_per_atom": 98, "magnetic_order": "none"}, "notes_on_the_results": {"notes": ["Every transition is moved up by 0.73 eV, which makes the least direct gap 5.11 eV, as in HSE06. That is also its band gap.", "The transition across r²SCAN+rVV10's least direct gap, at Γ, is allowed: its Kane energy 2|p|²/m is 1.63 eV, as a mean over polarisations. Another strong transition lies only 0.06 eV higher, and isn't counted.", "Some polarisation reaches 1 per μm at 5.12 eV, and at 5.22 eV all of them do, a spread of 0.09 eV. The first polarisation lies at 52° from c and the last along b, 90° apart.", "Up to 12 eV, the mean ε₂, smoothed by 0.1 eV, has peaks of 3.7 at 7.7 eV and 3.7 at 9.6 eV.", "Spin–orbit coupling, which is left out, narrows the least direct gap by 0.16 eV, and may move the onsets by as much."]}, "run_times": {"this_property": ["HSE06 single point with band energies (16 atoms, 12 k-points, bands at 3 k-points): 21 s on 32 vCPUs (Intel Xeon).", "r²SCAN+rVV10 single point with independent-particle optics (16 atoms, 30 k-points, 184 bands, k·p interpolation between the k-points): 2.5 min on 4 vCPUs (Intel Xeon).", "r²SCAN+rVV10 single point with independent-particle optics (16 atoms, 30 k-points, 1 k-point for the optics, 59 empty bands): 19 s on 16 vCPUs (Intel Xeon).", "Together these used 26 vCPU-minutes."]}}